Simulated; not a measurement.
{"formula": "CsPdPu2S4", "space_group": "Cmcm", "property": "orbital make-up of the electronic states", "method": {"name": "r²SCAN, with Löwdin's projections of the states", "program": "our DFT code", "known_error": "In our tests on 61 crystals, our DFT code and VASP agreed within 0.05 eV on a centre and 1 point on a share nine times in ten, but another choice of orbitals often changes a share by 10 to 60% of itself, and typically moves a centre by 0.1 eV, or by 0.3 for an early metal's d and 0.7 for a metal's p."}, "notes": ["Our DFT code projects the states on free atoms' orbitals, made orthogonal by Löwdin's method, and our own script averages over energy, so counts and shares are approximate.", "A shell's centre is the mean energy of the middle 80% of its filled states, over all its element's atoms, and its marks are the means around their 10% and 90% points. Its count includes its share of the bonds, so a formally empty shell has one too.", "Energies are from the Fermi level, and states are counted down to −12 eV, or −17 for Cs 5p, Pu 6d and S 3p. A shell may have gaps between its marks, so its centre is a mean and needn't be a level. Weight in a distant band can pull a mark far out, and the centre too.", "In reality the 5f states of Pu are much changed by spin–orbit coupling and by correlation, which are left out, so their figures are only a rough guide.", "Densities of states are of both spins, and are converged to about 5%, except beside narrow peaks and in dips. Those at the Fermi level are averaged over about 0.1 eV, so beside a steep edge they take in its tail.", "The empty d shell of Cs isn't projected on, though those of Ca, Sr and Ba are. So the other atoms' figures take in part of that weight, and can read up to about a fifth higher than they would beside one of those three.", "The rest of the states lies in shells that aren't named, such as most elements' outer s, or in no orbital, as between the atoms. Most metals' empty p shells aren't projected on, so their neighbours' counts and shares take in part of that weight.", "The d shell of Pu is wide enough to take in part of the neighbours' states, so its weight in the filled states and at the Fermi level can be too high.", "These states are calculated without spin–orbit coupling, which would split Cs 5p.", "The remaining notes are on the crystal's structure and ground state.", "A partly filled 5f shell has several states in r²SCAN, and a calculation can end in one that is up to 0.1 eV per atom above the lowest, with another gap and another ranking of the magnetic orders. In our tests, r²SCAN's volumes for metals with moments on plutonium ran from 6% too small to 10% too large.", "The ground state's moments on plutonium are the spins alone, without the orbital moments that spin–orbit coupling brings. The real moments on plutonium, and their order, may be quite different, and in many such metals they vanish.", "DFT can miss strong correlation in the 5f bands of plutonium, so the real states at the Fermi level may be quite different.", "r²SCAN can give a metal moments that are too large, or that the real one lacks, and can choose the wrong order."], "caution": "The crystal's structure or ground state is in some doubt; see the notes after the results.", "structure": {"cell": {"a": 4.066, "b": 14.314, "c": 14.061}, "sites": [["Cs", "4c", 0, 0.1076, 0.25], ["Pd", "4c", 0, 0.8353, 0.25], ["Pu", "8f", 0, 0.3665, 0.0627], ["S", "4a", 0, 0, 0], ["S", "4c", 0, 0.422, 0.25], ["S", "8f", 0, 0.2577, 0.6016]], "relaxed_in": "r²SCAN", "starting_structure": "a calculated one from the Alexandria database"}, "values": {"filled_shells": {"Cs 5p": {"electrons_per_atom": 6.0, "centre_eV": -8.5, "lower_mark_eV": -8.8, "upper_mark_eV": -7.6}, "Pd 4d": {"electrons_per_atom": 9.1, "centre_eV": -2.59, "lower_mark_eV": -4.7, "upper_mark_eV": -0.7}, "Pu 6d": {"electrons_per_atom": 2.1, "centre_eV": null, "lower_mark_eV": null, "upper_mark_eV": -1.4}, "Pu 5f": {"electrons_per_atom": 5.3, "centre_eV": -0.98, "lower_mark_eV": -2.2, "upper_mark_eV": -0.2}, "S 3p": {"electrons_per_atom": 4.6, "centre_eV": -3.25, "lower_mark_eV": -4.9, "upper_mark_eV": -1.3}}, "states_at_the_fermi_level_per_eV_per_atom": 0.55, "mean_states_per_eV_per_atom_in_ranges_from_the_fermi_level": {"−1.5 to 0 eV": 1.19, "−0.3 to 0 eV": 0.84, "0 to 0.3 eV": 0.33, "0 to 1.5 eV": 0.42}, "shares_at_the_fermi_level_percent": {"Pu 5f": 67, "S 3p": 14, "Pd 4d": 14, "Pu 6d": 3, "the rest": 2}, "states_at_the_fermi_level_per_eV_per_atom_of_its_element": {"Pd 4d": 0.6, "Pu 6d": 0.07, "Pu 5f": 1.46, "S 3p": 0.16}}, "ground_state": {"method": "r²SCAN", "program": "our DFT code", "energy_above_hull_meV_per_atom": 29, "magnetic_order": "ferrimagnetic", "kind_of_order_is_decided_in_this_method": false}, "notes_on_the_results": {"notes": ["Part of Pu 6d lies far down, among the s bands, which pull its lower mark down to −12.9 eV, and can pull its centre too, which comes out at −4.87 eV, so neither is given as a value.", "Within 1.5 eV of the Fermi level the density of states, per eV and atom and averaged over about 0.1 eV, is highest (1.66) at −1.30 eV. It stays above half of that from −1.53 to −0.43 eV, which reaches beyond those 1.5 eV. Within 1.5 eV of the Fermi level it is lowest (0.054) at +1.40 eV.", "The remaining notes are on the crystal's structure and ground state.", "The magnetic order is undecided, since the lowest states are too close to rank with confidence.", "Spin–orbit coupling takes the ground state's density of states at the Fermi level from 0.55 to 0.78 per eV per atom. So large a change may come from a sharp peak, and is then unreliable."]}, "run_times": {"this_property": ["Our DFT code, r²SCAN single point with density of states (16 atoms, 243 k-points, 1,445-point k-mesh for the density of states, spin-polarised): 7.9 min on 16 vCPUs (Intel Xeon)."]}}